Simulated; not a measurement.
{"formula": "Cs2PdI3Br", "space_group": "Amm2", "property": "refractive index and optical absorption", "method": {"name": "r²SCAN+rVV10 by independent particles, moved to HSE06's gap, without excitons, local fields, phonons or spin–orbit coupling", "program": "dft", "known_error": "In our tests on 54 crystals with direct gaps over 1.2 eV, it missed the refractive index measured below the gap by 3% on average, while Abbe numbers were about a quarter too high, and absorption near the edge was often only half the measured."}, "notes": ["If p, d or f levels of I form a band edge, spin–orbit coupling mixes them, which can brighten a weak or forbidden transition, though not one that parity forbids, and can shrink the spread between polarisations.", "The onsets share the error of HSE06's gap. In our tests on nine compounds of Pd, Pt or Ir without moments, none an oxide, fluoride or chloride, HSE06 missed the measured gap by 0.3 eV on average, either way.", "Coordinates of k are in the reciprocal axes of the conventional cell.", "The remaining notes are on the crystal's structure and ground state.", "In our tests on compounds of Rh, Ir, Pd, Pt or Au with oxygen or a halogen, the gap in r²SCAN+rVV10 was typically 30 to 50% narrower than HSE06's, which may itself be too wide.", "With spin–orbit coupling a gap in r²SCAN+rVV10 is usually too narrow, so it needn't be nearer the real one than the gap without."], "caution": "Some of these results are doubtful; see the notes after them.", "structure": {"cell": {"a": 5.004, "b": 11.007, "c": 11.812}, "sites": [["Cs", "4d", 0, 0.2348, 0], ["Pd", "2b", 0.5, 0, 0.2501], ["I", "2b", 0.5, 0, 0.4712], ["I", "4e", 0.5, 0.2402, 0.2497], ["Br", "2b", 0.5, 0, 0.0387]], "relaxed_in": "r²SCAN+rVV10", "starting_structure": "a calculated one from the Open Quantum Materials Database"}, "values": {"refractive_index_at_long_wavelengths": 1.9, "electronic_permittivity": 3.59, "refractive_index_at_589_nm": 2.01, "refractive_index_at_589_nm_by_polarisation": {"along a": 1.74, "along b": 2.17, "along c": 2.1}, "birefringence_at_long_wavelengths": 0.299, "birefringence_at_589_nm": 0.431, "abbe_number": null, "onset_of_direct_absorption_at_1_per_μm_eV": 2.78, "onset_above_band_gap_eV": 0.82, "onset_of_direct_absorption_at_10_per_μm_eV": 2.98, "direct_absorption_at_589_nm_per_μm": 0, "efficiency_of_an_ideal_solar_cell_0.5_μm_thick_by_direct_absorption_percent": 5.5}, "ground_state": {"method": "r²SCAN+rVV10", "program": "dft", "energy_above_hull_meV_per_atom": 43, "magnetic_order": "none"}, "notes_on_the_results": {"notes": ["Every transition is moved up by 0.92 eV, which makes the least direct gap 2.25 eV, as in HSE06. The band gap in HSE06 is 1.96 eV, and without phonons nothing is absorbed between the two.", "The transition across r²SCAN+rVV10's least direct gap, at the zone-boundary point k = (0, 0, 1), is forbidden or nearly so: its Kane energy 2|p|²/m is under 0.01 eV. The first transition at that point whose mean Kane energy is 1 eV or more lies 1.22 eV higher.", "Direct absorption that is under 1 per μm, but can still matter in a thick piece, begins at the least direct gap of 2.25 eV.", "Some polarisation reaches 1 per μm at 2.75 eV, and at 5.21 eV all of them do, a spread of 2.47 eV. By axis, it is first reached at 5.21 eV along a, 2.75 eV along b and 2.75 eV along c. In between, the strongest absorption falls back to 1.2 per μm, at 4.13 eV.", "Up to 9 eV, the mean ε₂, smoothed by 0.1 eV, has peaks of 1.6 at 3.0 eV, 3.0 at 3.5 eV and 3.1 at 4.7 eV.", "The mean index rises by 0.1397 from 656 to 486 nm, for an Abbe number of 7.2, which doesn't count, since the crystal absorbs at or near those wavelengths.", "Sunlight (AM1.5G) offers 15.5 mA/cm² above the band gap of 1.96 eV, of which a film 500 nm thick on a mirror, with no reflection at its front, absorbs 3.7 by direct transitions. With only the radiative loss of a perfect absorber with that gap, a film's efficiency would be 5.5%.", "Spin–orbit coupling, which is left out, narrows the least direct gap by 0.18 eV, and may move the onsets by as much. The absorption at 589 nm could then be much stronger."]}, "run_times": {"this_property": ["HSE06 single point with band energies (7 atoms, 54 k-points, bands at 4 k-points): 21 s on 16 vCPUs (AMD EPYC).", "r²SCAN+rVV10 single point with independent-particle optics (7 atoms, 54 k-points, 106 bands, k·p interpolation between the k-points): 2.6 min on 4 vCPUs (Intel Xeon).", "r²SCAN+rVV10 single point with independent-particle optics (7 atoms, 54 k-points, 1 k-point for the optics, 19 empty bands): 63 s on 4 vCPUs (Intel Xeon).", "Together these used 20 vCPU-minutes."]}}